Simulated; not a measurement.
{"formula": "Mg2CoNi2Zn5", "space_group": "P4/mbm", "property": "altermagnetism and spin splitting", "method": {"name": "r²SCAN", "program": "dft", "known_error": "Its classing of a given order agreed with a second analysis for all 137 antiferromagnets in our tests, so it is as sure as the calculated order and structure."}, "notes": ["The remaining notes are on the crystal's structure and ground state.", "r²SCAN puts the magnetic metals Cr, Fe and Co too low in energy beside many of their compounds, so one that has been made can seem unstable, most of all where that element is among its competing phases.", "r²SCAN can give a metal moments that are too large, or that the real one lacks, and can choose the wrong order."], "values": {"is_altermagnet": false, "largest_spin_moment_within_a_sphere_μB": 1.74, "best_other_order_less_best_altermagnet_meV_per_magnetic_atom": -12}, "structure": {"cell": {"a": 8.674, "c": 3.729}, "sites": [["Mg", "4g", 0.1743, 0.6743, 0], ["Co", "2a", 0, 0, 0], ["Ni", "4g", 0.379, 0.879, 0], ["Zn", "2c", 0, 0.5, 0.5], ["Zn", "8j", 0.069, 0.2004, 0.5]], "relaxed_in": "r²SCAN", "starting_structure": "a calculated one from the Alexandria database"}, "ground_state": {"method": "r²SCAN", "program": "dft", "energy_above_hull_meV_per_atom": 85, "magnetic_order": "antiferromagnetic"}, "notes_on_the_results": {"notes": ["In the calculated order, spins are parallel out to 3.73 Å, and opposed in half of the Co–Co pairs at 6.13 Å and in half at 7.18 Å. The real crystal's pattern can be another.", "It isn't an altermagnet, since a translation takes one spin's atoms to the other's, which makes the two spins' bands the same at every k-point. Of the orders that were searched, the best altermagnet lies 12 meV per Co higher. That compares the best order of each sort on the structure and k-points of the search's rougher runs, and so leaves out what each gains by relaxing."]}}